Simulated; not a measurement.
{"formula": "CuSO4·5H2O", "space_group": "P-1", "property": "relaxed structure and ground state", "method": {"name": "HSEsol", "program": "dft", "in_general": "The crystal is relaxed with density functional theory in a plane-wave PAW code, using HSEsol, a hybrid of PBEsol with a quarter of exact exchange at short range, with spin. DFT starts from a learned potential's guess (PET-MAD or PET-OMat) where that lies near the starting structure, and from the starting structure too where the guess goes far. A few collinear magnetic orders are tried wherever a moment survives, and the relaxation keeps the starting symmetry unless such an order lowers it. All this is at 0 K, for perfectly ordered crystals, without zero-point energy, spin–orbit coupling, a Hubbard U or long-range dispersion forces. Here r²SCAN relaxes each crystal first and searches its magnetic orders. HSEsol then relaxes it again on a coarser k-mesh, and its energy is corrected to the usual mesh by the change that r²SCAN shows between the two. In HSE06, where we tested it, that leaves an error of about 2 meV per atom in an insulator, and up to 20 in a metal. Where both functionals give a crystal no moments and a gap of over 0.15 eV, and r²SCAN shows that the coarser mesh displaces its structure, that is corrected in the same way.", "caveats": ["HSEsol keeps HSE06's screening length, which HSE06's authors chose partly by its agreement with 13 solids' measured band gaps, and this crystal may have been among them."]}, "structure": {"cell": {"a": 5.894, "b": 5.976, "c": 10.791, "alpha": 77.37, "beta": 82.36, "gamma": 72.88}, "sites": [["Cu", "1a", 0, 0, 0], ["Cu", "1g", 0, 0.5, 0.5], ["H", "2i", 0.0552, 0.2096, 0.7046], ["H", "2i", 0.1245, 0.304, 0.0935], ["H", "2i", 0.1584, 0.6459, 0.8788], ["H", "2i", 0.2438, 0.7819, 0.5029], ["H", "2i", 0.2501, 0.6091, 0.6391], ["H", "2i", 0.3141, 0.8896, 0.3037], ["H", "2i", 0.3162, 0.1757, 0.6307], ["H", "2i", 0.3459, 0.0913, 0.3667], ["H", "2i", 0.3318, 0.1929, 0.8717], ["H", "2i", 0.4251, 0.9034, 0.8888], ["S", "2i", 0.3831, 0.4991, 0.2171], ["O", "2i", 0.0173, 0.735, 0.9248], ["O", "2i", 0.1538, 0.6888, 0.567], ["O", "2i", 0.1431, 0.216, 0.6212], ["O", "2i", 0.2159, 0.7382, 0.1896], ["O", "2i", 0.2896, 0.042, 0.9011], ["O", "2i", 0.3319, 0.3829, 0.348], ["O", "2i", 0.3693, 0.3521, 0.1269], ["O", "2i", 0.3849, 0.9169, 0.3737], ["O", "2i", 0.3715, 0.474, 0.7953]], "relaxed_in": "HSEsol", "starting_structure": "a calculated one from the Materials Project", "before_relaxation": {"space_group": "P-1", "cell": {"a": 5.971, "b": 6.057, "c": 10.837, "alpha": 77.61, "beta": 82.36, "gamma": 72.98}, "sites": [["Cu", "1a", 0, 0, 0], ["Cu", "1g", 0, 0.5, 0.5], ["H", "2i", 0.0646, 0.2029, 0.7028], ["H", "2i", 0.1204, 0.3038, 0.0991], ["H", "2i", 0.1644, 0.6391, 0.8808], ["H", "2i", 0.2358, 0.7827, 0.5094], ["H", "2i", 0.2543, 0.6005, 0.6419], ["H", "2i", 0.3062, 0.9056, 0.3048], ["H", "2i", 0.3226, 0.1673, 0.6273], ["H", "2i", 0.3368, 0.1042, 0.3695], ["H", "2i", 0.3431, 0.1832, 0.8766], ["H", "2i", 0.4307, 0.8949, 0.8927], ["S", "2i", 0.3771, 0.5081, 0.215], ["O", "2i", 0.0192, 0.7419, 0.9169], ["O", "2i", 0.1484, 0.6884, 0.5745], ["O", "2i", 0.1497, 0.2063, 0.6179], ["O", "2i", 0.2046, 0.7436, 0.1898], ["O", "2i", 0.2965, 0.0344, 0.9039], ["O", "2i", 0.3361, 0.3913, 0.3482], ["O", "2i", 0.3619, 0.3593, 0.1246], ["O", "2i", 0.3739, 0.93, 0.3772], ["O", "2i", 0.3785, 0.4588, 0.8023]]}}, "values": {"volume_Å3_per_atom": 8.42, "density_g_per_cm3": 2.35, "formation_energy_eV_per_atom": -1.189, "band_gap_eV": 4.52, "least_direct_gap_eV": 4.53, "magnetic_order": "ferromagnetic", "net_spin_moment_μB_per_formula_unit": 1.0, "largest_atomic_spin_moment_μB": 0.8}, "measured": ["Measured at an unlisted temperature: a = 5.986 Å, b = 6.141 Å, c = 10.736 Å, α = 77.33°, β = 82.27° and γ = 72.57° (Bacon and Titterton, Zeitschrift für Kristallographie, 1975; COD 9008253). The relaxed volume is 3.5% smaller. In the measured cell, the relaxed fractional coordinates put every atom within 0.15 Å of its measured place."], "notes_on_the_results": {"notes": ["Relaxed CuSO₄·5H₂O: space group P-1, 42 atoms in the primitive cell, 8.42 Å³ per atom, 2.35 g/cm³", "Neighbours: Cu1 and Cu2 have 6 O (4 at 1.90 to 1.95 and 2 at 2.42 to 2.52 Å). H1, H5, H6 and H9 have 1 O at 0.97 to 0.98 Å, and face 1 O at 1.77 to 1.91 Å (O–H···O 154 to 169°). H2, H3, H4, H7, H8 and H10 have 1 O at 0.98 to 0.99 Å, and face 1 O at 1.65 to 1.70 Å (O–H···O 170 to 177°). S has 4 O (3 at 1.47 and 1 at 1.49 Å). O1, O2, O3 and O5 have 2 H at 0.98 to 0.99 Å (109 to 112° apart) and 1 Cu at 1.90 to 1.95 Å. O4 and O6 have 1 S at 1.47 Å and 1 Cu at 2.42 to 2.52 Å (S–O–Cu 130 to 136°). O7 and O9 have 1 S at 1.47 to 1.49 Å. O8 has 2 H at 0.97 and 0.99 Å (107° apart).", "The strongest bonds, judged by their lengths, form chains and separate H₂O groups, and the shortest contact between those is H–O at 1.65 Å. That joins two of one kind of part, and not parts of different kinds. Between atoms other than H it is O–O at 2.63 Å.", "DFT ends in this structure both from the starting structure and from a learned potential's guess. Those two relaxations were in r²SCAN, from whose result HSEsol went on.", "Formation energy: −1.189 eV per atom, from fcc Cu (space group Fm-3m), H₂ molecules, orthorhombic S₈ (space group Fddd) and O₂ molecules.", "Magnetism: undecided, since HSEsol can't rank its best parallel and opposed orders. The results here are for the one that is ferromagnetic, with a net moment of 1.00 μB per formula unit (μ₀M = 0.066 T). The moments within atomic spheres, whose radii are about 0.4 of each atom's shortest bond and so grow with it, are Cu1 0.80, Cu2 0.79 μB. r²SCAN searched the magnetic orders from three collinear starts, and its best with opposed spins was then relaxed in HSEsol too. In HSEsol that lies within 0.1 meV per Cu of parallel spins, which is too little to rank them.", "r²SCAN had relaxed the crystal to 8.50 Å³ per atom.", "Band gap (HSEsol): 4.52 eV, indirect, from the zone-boundary point k = (0, 0.5, 0.5) to the zone-boundary point k = (0.5, 0, 0). Both edges belong to the minority spin. The least direct gap within one spin is 4.53 eV, at the zone-boundary point k = (0, 0.5, 0.5). On this structure r²SCAN's gap is 1.66 eV, from the zone-boundary point k = (0, 0.5, 0.5) to the zone-boundary point k = (0.5, 0, 0.5), and its least direct gap within one spin is 1.69 eV. Here k is in the reciprocal axes of the conventional cell."]}, "run_times": {"this_calculation": ["The learned potential PET-MAD, first guess at the structure, which DFT may not use (42 atoms): 33 s on 4 vCPUs (AMD EPYC).", "r²SCAN single point, 9 runs (42 atoms): from 6 s (18 k-points, spin-polarised) to 23 s (126 k-points, spin-polarised) on 16 vCPUs, summing to 2.1 min.", "r²SCAN relaxation, 4 runs (42 atoms, spin-polarised): from 12 s (18 k-points, 6 steps) to 39 s (120 k-points, 2 steps) on 16 vCPUs, summing to 98 s.", "HSEsol single point, 4 runs (42 atoms, 18 k-points, spin-polarised): 3.5 to 5.2 min each on 16 vCPUs, summing to 17 min.", "PBEsol+U single point, 4 runs (42 atoms, 8 k-points, spin-polarised): 14 s each on 4 vCPUs, summing to 56 s.", "PBEsol+U search for the lowest filling of the orbitals, 2 runs (42 atoms, 8 k-points, spin-polarised, light settings): 17 to 50 s each on 4 vCPUs (AMD EPYC).", "HSEsol relaxation, 2 runs (42 atoms, 18 k-points, spin-polarised, 11 steps): 35 to 41 min each on 16 vCPUs (AMD EPYC).", "r²SCAN single point with band energies, 2 runs (42 atoms, 126 k-points, spin-polarised): 34 s (bands at 67 k-points) and 38 s (bands at 134 k-points) on 16 vCPUs (AMD EPYC).", "HSEsol single point with band energies (42 atoms, 24 k-points, bands at 5 k-points, spin-polarised): 5.0 min on 16 vCPUs (AMD EPYC).", "Together these used 28 vCPU-hours."]}}